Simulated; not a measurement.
{"formula": "PdBiSb", "space_group": "P2_1/m", "property": "orbital make-up of the electronic states", "method": {"name": "r²SCAN+rVV10, with Löwdin's projections of the states", "program": "our DFT code", "known_error": "In our tests on 61 crystals, our DFT code and VASP agreed within 0.05 eV on a centre and 1 point on a share nine times in ten, but another choice of orbitals often changes a share by 10 to 60% of itself, and typically moves a centre by 0.1 eV, or by 0.3 for an early metal's d and 0.7 for a metal's p."}, "notes": ["Our DFT code projects the states on free atoms' orbitals, made orthogonal by Löwdin's method, and our own script averages over energy, so counts and shares are approximate.", "A shell's centre is the mean energy of the middle 80% of its filled states, over all its element's atoms, and its marks are the means around their 10% and 90% points. Its count includes its share of the bonds, so a formally empty shell has one too.", "Energies are from the Fermi level, and states are counted down to −12 eV, or −17 for Bi 6s, Bi 6p, Sb 5s and Sb 5p. A shell may have gaps between its marks, so its centre is a mean and needn't be a level. Weight in a distant band can pull a mark far out, and the centre too.", "Densities of states are of both spins, and are converged to about 5%, except beside narrow peaks and in dips. Those at the Fermi level are averaged over about 0.1 eV, so beside a steep edge they take in its tail.", "The rest of the states lies in shells that aren't named, such as most elements' outer s, or in no orbital, as between the atoms. Most metals' empty p shells aren't projected on, so their neighbours' counts and shares take in part of that weight.", "These states are calculated without spin–orbit coupling, which would split Bi 6p and Sb 5p."], "caution": "The crystal's structure or ground state is in some doubt; see the notes after the results.", "values": {"filled_shells": {"Pd 4d": {"electrons_per_atom": 9.3, "centre_eV": -3.7, "lower_mark_eV": -5.1, "upper_mark_eV": -2.1}, "Bi 6s": {"electrons_per_atom": 1.9, "centre_eV": -10.99, "lower_mark_eV": -12.6, "upper_mark_eV": -5.3}, "Bi 6p": {"electrons_per_atom": 3.1, "centre_eV": -3.05, "lower_mark_eV": -6.5, "upper_mark_eV": -0.8}, "Sb 5s": {"electrons_per_atom": 1.8, "centre_eV": -9.28, "lower_mark_eV": -11.3, "upper_mark_eV": -2.5}, "Sb 5p": {"electrons_per_atom": 3.2, "centre_eV": -3.47, "lower_mark_eV": -6.6, "upper_mark_eV": -0.7}}, "states_at_the_fermi_level_per_eV_per_atom": 0.44, "mean_states_per_eV_per_atom_in_ranges_from_the_fermi_level": {"−1.5 to 0 eV": 0.46, "−0.3 to 0 eV": 0.4, "0 to 0.3 eV": 0.42, "0 to 1.5 eV": 0.42}, "shares_at_the_fermi_level_percent": {"Sb 5p": 37, "Bi 6p": 31, "Pd 4d": 18, "Sb 5s": 6, "Bi 6s": 2, "the rest": 5}, "states_at_the_fermi_level_per_eV_per_atom_of_its_element": {"Pd 4d": 0.24, "Bi 6s": 0.033, "Bi 6p": 0.41, "Sb 5s": 0.081, "Sb 5p": 0.49}}, "structure": {"cell": {"a": 5.097, "b": 4.327, "c": 7.086, "beta": 106.63}, "sites": [["Pd", "2e", 0.1759, 0.25, 0.299], ["Bi", "2e", 0.7442, 0.25, 0.9423], ["Sb", "2e", 0.7395, 0.25, 0.4573]], "relaxed_in": "r²SCAN+rVV10", "starting_structure": "a calculated one from the Alexandria database"}, "ground_state": {"method": "r²SCAN+rVV10", "program": "our DFT code", "energy_above_hull_meV_per_atom": 47, "magnetic_order": "none"}, "notes_on_the_results": {"notes": ["Within 1.5 eV of the Fermi level the density of states, per eV and atom and averaged over about 0.1 eV, is highest (0.74) at the lower end of that range. Within 1.5 eV of the Fermi level it is lowest (0.32) at −0.60 eV.", "The remaining notes are on the crystal's structure and ground state.", "Another structure of this formula, one built by analogy with a form of PtBiSb, in space group P2_13, lies 30 meV per atom below the crystal."]}, "run_times": {"this_property": ["Our DFT code, r²SCAN+rVV10 single point with density of states (6 atoms, 336 k-points, 2,100-point k-mesh for the density of states): 48 s on 16 vCPUs (Intel Xeon)."]}}